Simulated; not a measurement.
{"property": "XPS core-level shifts at a defect", "host": "diamond", "formula": "C", "space_group": "Fd-3m", "defect": "an interstitial H", "symbol": "H_i(+1)", "charge": 1, "method": "Every value is calculated by DFT, and not measured, in the plane-wave PAW program VASP 6.6.1. The cell has 216 sites, on a lattice from r²SCAN in our DFT code, with one mean-value k-point, a cutoff of 410 eV and the PAW files C and H. The start is the lowest state of this charge in an earlier search of many sites, shapes and spins, in r²SCAN and HSE06. Its relaxation is in the meta-GGA r²SCAN, as a closed shell. That state's bonds, charges and core levels are used to choose at most three atoms, within 5.5 Å of the defect. On that structure, r²SCAN, the screened hybrid HSE06 and the GGA PBEsol give each one's binding energy as the difference of two total energies (ΔSCF), without and with a whole core hole. Its electron leaves the cell, the valence electrons relax, and the atoms and the other core electrons are held. The hole has no spin, and there is no spin–orbit coupling. Such an energy holds a constant of the PAW file, so only its shift is given, from a reference in the same supercell. Our own code aligns each cell with the perfect one by its far atoms' core levels, and takes out the potential of a charged defect's images, as Kumagai and Oba's point charges (Phys. Rev. B 89, 195205) in the crystal's calculated static permittivity. The warm-ups start from neutral atoms' density, which in a charged cell draws a harmless warning from VASP's mixer (BRMIX).", "definitions": "A positive shift is to a higher binding energy. It's that between two peaks of one sample, with one Fermi level, in the limit of few defects. A defect that moves the Fermi level also moves all the peaks together, which isn't counted. A charged defect's own potential is counted, with no screening by free carriers or by a nearby defect of the other sign. The initial-state part is from the Kohn–Sham core level in the ground state, and the screening part is the rest, which is negative where the electrons screen the hole better than at the reference. The final state is the one that an SCF with a closed shell reached, and there are no satellites, widths or intensities. Few atoms lie beside a dilute defect, so a shift doesn't show that its peak could be seen. A small v is a vacancy.", "lab_check": "This method missed its lab check, whose mark was a mean miss of 25%. On 36 shifts of a host's atom with one or two known bonds changed, r²SCAN's mean miss was 0.63 eV, or 56% of the measured shifts' mean size (59% in HSE06 and 52% in PBEsol). Of the 34 that were measured at 0.3 eV or more, it gave 33 the right sign and 1 almost no shift, but it gave the smaller shift of Si–H in silicon the wrong sign. All are lines of O, C, Si, Ge or As, so no metal's line was checked, and none was measured at a lone defect in a bulk crystal. They are of the same bond at a surface, at an interface or in a film, where its strain, screening and charge differ. Our shift was too large in 13 of the 14 where our defect was charged (mostly O–H), and too small in 15 of the 22 where it was neutral. On 6 shifts between two forms of a guest, mostly in heavily doped or implanted samples, r²SCAN's mean miss was 2.55 eV (89%), with every sign right. Most of that miss is from two shifts in SiO₂ between forms of opposite charge, which it made about 2.5 times too large.", "known_error": "In our tests in r²SCAN, a cell about twice as large moved 35 shifts at 16 charged defects by a mean 0.02 eV (1.5% of their mean size) and at most 0.08, and 12 shifts at 6 neutral ones by a mean 0.04 eV (6%) and at most 0.15, at a deep defect in silicon. A cutoff of 600 eV with harder PAW files for the light elements moved 20 shifts by a mean 0.01 eV (0.7%). Like atoms' core levels in the perfect cells differ by up to 0.04 eV, and mostly by under 0.01, so a shift of under 0.1 eV means little. Searching 61 defects again, with three times the random moves, found a lower state at 7 of their 183 stable charges (4%).", "notes": ["H has no core level.", "With one k-point, atoms that should be alike beside a deep defect in silicon can differ in their places and shifts, and the most shifted of them is the one given. This host has shown the same error."], "lines": [{"line": "C 1s", "atom": "C2", "which": "the C whose bonds the defect changes most, or one of several such, which is on or near a site of its own, 1.1 Å from the nearest part of the defect", "neighbours_in_r²SCAN": "1 H at 1.13 Å and 3 C at 1.49 to 1.53 Å", "against": "the line of C in the perfect crystal", "no_value": {"r²SCAN": "With the core hole, the far atoms feel about half of the usual charge or less, by a rough test of ours. So unless a filled defect level is only polarised, the valence band may have given the defect much of an electron, leaving a hole spread over the cell, whose energy this cell can't give."}}], "structure_in_r²SCAN": {"shape": "One H lies between the sites, with 2 C at 1.13 to 1.14 Å. Of the host's other atoms, these have drawn apart: C–C from 1.54 to 2.06 Å.", "largest_force_eV_per_Å": 0.01, "triplet_above_the_closed_shell_at_this_structure_and_k_point_eV": 2.31, "nearest_and_most_shifted_atoms": {"columns": "atom, x, y and z (Å from the defect's middle), and initial-state shift (eV; C 1s) from its own site in the perfect crystal, or for one of the defect's own atoms from its reference", "rows": ["H1 0.000 0.000 0.000 –", "C2 -0.267 -0.938 0.577 +2.27", "C3 0.926 0.253 -0.607 +2.27", "C4 -1.066 0.090 1.378 +1.32", "C5 -0.102 1.051 -1.406 +1.31", "C6 1.696 1.034 0.417 +1.17", "C7 -1.046 -1.707 -0.447 +1.16", "C8 -1.909 0.991 0.433 +1.00", "C9 -1.004 1.895 -0.462 +1.00", "C10 0.764 -1.692 1.345 +1.20", "C11 1.679 -0.778 -1.373 +1.21", "C12 0.764 1.890 1.311 +0.95", "C13 -0.126 0.990 2.216 +0.95", "C14 -1.902 -0.777 -1.340 +0.94", "C15 -1.003 0.113 -2.245 +0.94", "C16 -0.120 2.784 0.427 +0.74"]}, "primitive_cell_Å": ["0.0000 1.7799 -1.7799", "-1.7799 -1.7799 0.0000", "0.0000 1.7799 1.7799"], "supercell_matrix": [[-3, 0, 3], [-3, 0, -3], [-3, -6, -3]], "nearest_image_Å": 10.7}, "run_times": ["r²SCAN relaxation in VASP, with core levels and a triplet's single point (217 atoms): 383 s on 16 vCPUs (AMD EPYC).", "r²SCAN relaxation of the perfect cell in VASP, with core levels and Bader charges (216 atoms): 156 s on 16 vCPUs (AMD EPYC).", "r²SCAN single point in VASP, and its Bader charges in critic2 (216 atoms): 141 s on 16 vCPUs (AMD EPYC).", "r²SCAN single points without a core hole and with each, in VASP, from a semilocal warm-up, 2 runs (216 to 217 atoms): 201 to 235 s each on 16 vCPUs (AMD EPYC)."]}